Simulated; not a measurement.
{"formula": "CsGdO2", "space_group": "P6_3/mmc", "property": "Mössbauer parameters", "of": {"nucleus": "155Gd"}, "method": {"name": "r²SCAN", "program": "dft", "known_error": "In our tests its isomer shifts missed 17 measured ones by 0.02 mm/s on average, of a range of 0.7."}, "notes": ["The parameters are for atoms at rest. Velocities are for the γ ray of 86.5 keV. The coupling is eQVzz, for the ground level's tabulated quadrupole moment Q of +1270 mb (Stone, IAEA, INDC(NDS)-0833, 2021).", "The isomer shift is against a source in SmPd₃, from the density at the nucleus by a straight line that is fitted to the measured shifts of 17 sites. Thirteen of those sites are in closely related silicides, and none is in an oxide. In our tests on three metals, Vzz was 0.4 to 1.6 times the measured one.", "Spin–orbit coupling is left out, which can move the gradients at and beside Gd. In our tests it moved some heavy elements' by next to nothing, and Bi's in Bi₂Se₃ by over half.", "The gradients are those of the magnetic state, whose order, uneven filling of the orbitals or slight distortion can give a site a gradient or an asymmetry that the structure's symmetry forbids.", "The remaining notes are on the crystal's structure and ground state.", "The gap in r²SCAN is typically 20 to 30% too narrow, by our tests.", "r²SCAN can choose the wrong magnetic order, or give one to a crystal that really has none."], "values": {"sites": {"Gd": {"isomer_shift_mm_per_s": 0.52, "quadrupole_coupling_mm_per_s": 9.31, "Vzz_1e21_V_per_m2": 21.1, "asymmetry": 0.0, "Vzz_axis": "along c"}}}, "structure": {"cell": {"a": 3.589, "c": 13.691}, "sites": [["Cs", "2c", "1/3", "2/3", 0.25], ["Gd", "2a", 0, 0, 0], ["O", "4f", "1/3", "2/3", 0.5834]], "relaxed_in": "r²SCAN", "starting_structure": "a calculated one from the Materials Project"}, "ground_state": {"method": "r²SCAN", "program": "dft", "energy_above_hull_meV_per_atom": 0, "magnetic_order": "antiferromagnetic"}, "notes_on_the_results": {"notes": ["No hyperfine field is given, since in our tests at Eu and Gd its contact part was 3 to 8 times the whole measured field."]}, "run_times": {"this_property": ["r²SCAN single point with electric field gradients (16 atoms, 162 k-points, spin-polarised): 53 s on 16 vCPUs (Intel Xeon)."]}}